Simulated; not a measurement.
{"material": "amorphous SiO₂/largely crystalline HfO₂ with an oxide layer of 75% Ba and 25% Yb", "family": "dipole layers between amorphous silica and largely crystalline hafnia", "design": {"dopant": "Yb", "codopant": "Ba", "share": 75}, "added_cations_1e14_per_cm2": {"Ba": 5.44, "Yb": 1.81}, "method": "Learned potentials made this structure. NEP89 quenched the two films, and PET-MAD relaxed them, and then, with every mass set to 25 u, melted the middle of the stack at 5000 K, held it at 3200 K for 4.5 ps, cooled it to 1400 K in 9 ps and then to 100 K, and relaxed it. r²SCAN in VASP at 420 eV (PAW, Γ point, dipole correction) then relaxed it for up to 12 steps, towards 0.12 eV/Å. Atoms tagged 0 stayed where the potentials put them, and those tagged 2 moved as one body. A threshold shift is the vacuum step of a blank, which is the same stack with a layer of HfO₂, less this stack's. The learned potential is poor for open 4f shells, so it melted Lu in place of Yb, and only the DFT relaxation tells the two apart. There Yb is trivalent, with its 4f electrons held in the core, so their levels are left out of the gap. Our DFT code has no PAW file of Eu, Gd or Yb with 4f in the core, so VASP calculated these cells. The undoped ones are our DFT code's.", "check_against_measurements": "This method missed its check: for six elements, differences between mean shifts were 0.32 V off, where 0.25 was allowed and predicting no change gives 0.44. That supports a large change's direction, and not its size. The other quantities are unchecked. No measured shift was compared for Ba. No measured shift was compared for Yb.", "limits": "There is no silicon channel, gate metal or fixed charge, and the layer was put at the interface by hand. The potentials have no explicit long-range electrostatics. PET-MAD's energies favour large dipoles more than r²SCAN's do, so it probably exaggerates differences between layers. The slab's free faces can set its gap. The melt's height is fixed by an assumed volume for each oxide, which the added thickness mostly repeats.", "note": "This is one small glass. Its step scatters from glass to glass by 0.6 to 1.2 V, depending on the layer, so only the mean of many is a prediction. A state's shares are of its weight inside VASP's PAW spheres, and another division would give other shares.", "zero_of_the_shifts": "The blank only adds HfO₂ to HfO₂, which should shift nothing, yet its vacuum step lies 0.26 ± 0.05 V from that of the stack with no layer, for an unknown cause. So the zero of these shifts is unsure by about that much, and those from the blank were mostly more negative than the measured ones.", "threshold_shift_of_all_cells_V": {"mean": -1.179, "standard_error": 0.086, "cells": 127, "mean_from_the_stack_with_no_layer": -0.911}, "r2SCAN": {"vacuum_step_hafnia_less_silica_eV": -0.368, "slab_gap_eV": 4.218, "highest_filled_state_shares": {"O": 0.93, "Si": 0.01, "Hf": 0.04, "Ba": 0.01, "Yb": 0.0}, "lowest_empty_state_shares": {"O": 0.54, "Si": 0.4, "Hf": 0.02, "Ba": 0.02, "Yb": 0.02}, "threshold_shift_V": -1.454, "largest_force_left_eV_per_angstrom": 0.14, "dopants": {"Ba": {"effective_coordination_number": 5.78, "oxygen_bond_angstrom": 2.728, "share_of_its_oxygens_on_Si": 0.48, "share_of_its_oxygens_on_Hf": 0.61}, "Yb": {"effective_coordination_number": 5.65, "oxygen_bond_angstrom": 2.212, "share_of_its_oxygens_on_Si": 0.6, "share_of_its_oxygens_on_Hf": 0.4}}, "Si_O_Si_bridges": 42, "oxygens_on_one_Si": 12, "O_O_bonds": 0}, "structure_from_the_learned_potentials": {"cell_angstrom": [10.5, 10.5, 30.0], "elements": "O O Si O O O O O O Si Si Si Si O O Si O Si O O O Si Si O O Si O O Si O O O O Si O Si Si O O Si O O O O O O O O Si O O O Si O O O O Si Si Si Si O Si Si O O O O O Si O O Hf O O Hf O Hf Hf O O O Hf Hf O O Hf O Hf O Hf O O O Hf O Hf O O O O O Hf O O O O O O O O O O O O O O O O Hf O O Hf Hf O O O Hf O O Hf Hf O O O Hf O O Hf Hf O Hf Hf Hf O Ba O Ba O O O O O Ba Ba Yb O O Ba Yb Ba", "tags": "11001001010010001110111011101010100111100110100101100101011000010011101021212121212121112222221211111221222211121111211111121122221122221221212211111111111111111", "positions_angstrom": [[0.804, 1.83, 13.301], [4.22, 8.387, 10.08], [0.344, 5.976, 6.416], [9.718, 9.804, 5.605], [3.821, 2.438, 14.467], [4.152, 6.838, 8.103], [7.251, 0.693, 5.489], [10.468, 4.056, 12.279], [0.529, 8.757, 7.724], [7.031, 9.218, 11.501], [0.458, 9.596, 9.096], [3.5, 6.407, 6.676], [6.728, 3.651, 12.183], [6.832, 5.11, 6.966], [0.654, 3.058, 8.148], [5.507, 4.121, 6.835], [6.838, 10.074, 10.063], [9.743, 7.892, 11.265], [7.444, 5.298, 9.27], [6.113, 8.684, 8.109], [2.962, 1.867, 8.979], [5.957, 4.586, 9.545], [9.463, 5.311, 12.496], [4.323, 5.068, 6.219], [4.67, 8.255, 14.833], [4.186, 1.868, 15.959], [5.359, 4.029, 12.987], [5.189, 3.599, 8.343], [1.41, 1.979, 9.109], [5.562, 2.706, 5.963], [7.849, 4.819, 12.404], [8.28, 10.356, 7.692], [6.932, 10.306, 12.708], [6.818, 10.139, 8.376], [4.544, 0.043, 5.573], [10.43, 1.239, 14.641], [3.835, 3.837, 13.654], [8.275, 8.276, 11.808], [9.775, 8.725, 9.87], [5.759, 1.071, 6.126], [3.595, 9.379, 7.723], [5.157, 5.81, 10.32], [6.224, 3.441, 10.656], [9.48, 6.137, 7.346], [2.66, 3.578, 12.49], [8.721, 3.647, 7.697], [3.735, 7.748, 5.714], [1.605, 9.584, 10.251], [0.486, 8.895, 6.089], [1.15, 2.182, 10.789], [9.741, 6.27, 11.192], [1.92, 6.02, 6.894], [4.563, 8.34, 8.527], [9.328, 0.505, 11.852], [1.916, 9.595, 5.645], [7.333, 2.27, 12.627], [0.292, 7.362, 5.52], [4.702, 7.18, 11.085], [8.18, 0.916, 12.845], [8.717, 0.44, 6.221], [3.476, 9.358, 6.095], [0.119, 4.393, 5.938], [10.071, 3.192, 6.932], [1.157, 2.99, 12.202], [9.642, 1.796, 6.219], [0.574, 0.648, 8.72], [3.695, 6.862, 12.265], [5.903, 8.062, 11.77], [3.588, 5.081, 14.596], [8.234, 5.179, 7.833], [0.259, 8.312, 12.462], [5.866, 0.78, 7.722], [6.631, 5.916, 22.984], [7.13, 5.115, 16.395], [4.882, 7.029, 22.693], [5.09, 9.741, 20.41], [6.63, 4.543, 24.456], [6.178, 7.004, 19.366], [1.384, 3.252, 24.084], [1.696, 8.212, 19.163], [3.133, 4.543, 24.455], [6.642, 0.512, 20.901], [8.383, 8.502, 24.08], [1.332, 4.406, 20.39], [1.385, 9.758, 22.497], [10.107, 3.383, 20.264], [8.359, 9.941, 20.272], [10.145, 7.1, 17.004], [3.131, 5.916, 22.982], [3.132, 9.793, 24.456], [10.132, 0.669, 22.98], [10.132, 4.546, 24.457], [3.133, 2.102, 24.511], [6.633, 7.352, 24.509], [3.403, 1.553, 18.917], [1.384, 4.507, 22.5], [8.119, 6.76, 16.876], [6.89, 8.507, 20.442], [5.134, 5.284, 18.625], [4.509, 7.981, 19.63], [4.728, 0.092, 18.656], [8.381, 4.507, 22.501], [8.383, 3.252, 24.084], [1.632, 0.547, 18.743], [10.132, 2.104, 24.508], [3.132, 7.352, 24.507], [4.882, 1.781, 22.694], [10.132, 7.355, 24.508], [0.351, 10.178, 14.588], [1.796, 7.602, 15.021], [2.902, 9.918, 12.779], [8.381, 9.757, 22.496], [10.113, 0.518, 20.828], [6.536, 7.751, 17.561], [7.831, 3.566, 18.772], [2.849, 3.084, 20.186], [8.382, 7.032, 22.693], [9.914, 8.612, 20.084], [8.41, 6.291, 18.958], [6.208, 3.781, 17.69], [3.188, 0.228, 20.82], [6.549, 5.434, 20.812], [0.102, 7.038, 18.994], [6.632, 0.666, 22.984], [0.2, 2.274, 15.804], [10.234, 5.876, 20.82], [10.132, 9.795, 24.45], [1.384, 8.502, 24.08], [4.882, 9.754, 22.499], [1.384, 1.784, 22.693], [8.555, 4.669, 20.301], [1.225, 9.828, 20.29], [4.883, 4.505, 22.498], [6.633, 2.102, 24.51], [6.633, 9.793, 24.455], [4.883, 8.5, 24.082], [4.138, 0.29, 15.975], [8.382, 1.783, 22.692], [3.132, 0.667, 22.984], [3.135, 8.205, 13.703], [1.382, 7.032, 22.692], [4.602, 4.334, 20.396], [10.131, 5.918, 22.984], [4.883, 3.251, 24.082], [3.088, 5.574, 20.868], [9.867, 1.848, 18.186], [5.176, 2.782, 19.24], [6.156, 6.417, 14.171], [9.718, 5.999, 13.912], [8.765, 1.123, 14.368], [8.236, 10.472, 18.413], [1.147, 5.283, 18.614], [3.23, 2.548, 17.122], [6.698, 10.154, 16.258], [3.382, 8.647, 17.197], [10.249, 8.037, 14.662], [8.149, 7.978, 15.319], [5.73, 2.388, 16.331], [4.087, 0.718, 10.749], [0.912, 10.325, 12.133], [1.438, 4.772, 15.976]]}, "structure_after_r2SCAN": {"cell_angstrom": [10.5, 10.5, 30.0], "elements": "O O Si O O O O O O Si Si Si Si O O Si O Si O O O Si Si O O Si O O Si O O O O Si O Si Si O O Si O O O O O O O O Si O O O Si O O O O Si Si Si Si O Si Si O O O O O Si O O Hf O O Hf O Hf Hf O O O Hf Hf O O Hf O Hf O Hf O O O Hf O Hf O O O O O Hf O O O O O O O O O O O O O O O O Hf O O Hf Hf O O O Hf O O Hf Hf O O O Hf O O Hf Hf O Hf Hf Hf O Ba O Ba O O O O O Ba Ba Yb O O Ba Yb Ba", "tags": "11001001010010001110111011101010100111100110100101100101011000010011101021212121212121112222221211111221222211121111211111121122221122221221212211111111111111111", "positions_angstrom": [[0.816, 1.845, 13.275], [4.183, 8.39, 10.067], [0.344, 5.976, 6.416], [9.718, 9.804, 5.605], [3.746, 2.566, 14.421], [4.152, 6.838, 8.103], [7.251, 0.693, 5.489], [10.396, 4.038, 12.272], [0.529, 8.757, 7.724], [6.982, 9.222, 11.498], [0.458, 9.596, 9.096], [3.5, 6.407, 6.676], [6.687, 3.668, 12.176], [6.832, 5.11, 6.966], [0.654, 3.058, 8.148], [5.507, 4.121, 6.835], [6.805, 10.088, 10.062], [9.688, 7.883, 11.241], [7.449, 5.308, 9.265], [6.113, 8.684, 8.109], [2.967, 1.862, 9.008], [5.955, 4.602, 9.537], [9.428, 5.319, 12.493], [4.323, 5.068, 6.219], [4.585, 8.237, 14.817], [4.147, 1.993, 15.903], [5.313, 4.091, 12.948], [5.189, 3.599, 8.343], [1.411, 1.98, 9.114], [5.562, 2.706, 5.963], [7.822, 4.822, 12.406], [8.28, 10.356, 7.692], [6.955, 10.288, 12.726], [6.818, 10.139, 8.376], [4.544, 0.043, 5.573], [10.415, 1.305, 14.617], [3.776, 3.952, 13.596], [8.181, 8.207, 11.701], [9.772, 8.724, 9.853], [5.759, 1.071, 6.126], [3.595, 9.379, 7.723], [5.176, 5.844, 10.304], [6.222, 3.46, 10.641], [9.48, 6.137, 7.346], [2.601, 3.679, 12.441], [8.721, 3.647, 7.697], [3.735, 7.748, 5.714], [1.595, 9.59, 10.261], [0.486, 8.895, 6.089], [1.13, 2.205, 10.775], [9.729, 6.261, 11.179], [1.92, 6.02, 6.894], [4.563, 8.34, 8.527], [9.304, 0.545, 11.809], [1.916, 9.595, 5.645], [7.234, 2.256, 12.602], [0.292, 7.362, 5.52], [4.662, 7.187, 11.079], [8.157, 0.95, 12.81], [8.717, 0.44, 6.221], [3.476, 9.358, 6.095], [0.119, 4.393, 5.938], [10.071, 3.192, 6.932], [1.126, 3.024, 12.18], [9.642, 1.796, 6.219], [0.574, 0.648, 8.72], [3.63, 6.825, 12.216], [5.805, 8.124, 11.797], [3.537, 5.216, 14.522], [8.234, 5.179, 7.833], [0.138, 8.356, 12.468], [5.866, 0.78, 7.722], [6.527, 6.159, 22.897], [7.063, 5.285, 16.401], [4.778, 7.272, 22.606], [4.999, 9.971, 20.336], [6.525, 4.786, 24.369], [6.075, 7.232, 19.313], [1.279, 3.495, 23.997], [1.578, 8.457, 19.104], [3.028, 4.786, 24.368], [6.539, 0.747, 20.823], [8.278, 8.745, 23.993], [1.233, 4.673, 20.319], [1.28, 10.0, 22.41], [10.017, 3.654, 20.195], [8.254, 10.178, 20.203], [10.026, 7.362, 16.954], [3.026, 6.159, 22.894], [3.027, 10.036, 24.369], [10.028, 0.912, 22.893], [10.028, 4.788, 24.37], [3.028, 2.345, 24.424], [6.528, 7.595, 24.422], [3.286, 1.766, 18.897], [1.279, 4.75, 22.413], [8.012, 6.949, 16.858], [6.792, 8.75, 20.348], [5.062, 5.492, 18.565], [4.42, 8.211, 19.565], [4.609, 0.318, 18.595], [8.276, 4.75, 22.414], [8.278, 3.495, 23.996], [1.515, 0.78, 18.694], [10.028, 2.347, 24.421], [3.027, 7.595, 24.419], [4.778, 2.024, 22.606], [10.028, 7.598, 24.421], [0.297, 10.229, 14.569], [1.712, 7.601, 15.023], [2.838, 9.827, 12.788], [8.276, 10.0, 22.409], [10.0, 0.758, 20.751], [6.454, 7.964, 17.51], [7.711, 3.778, 18.77], [2.725, 3.351, 20.087], [8.277, 7.274, 22.605], [9.806, 8.854, 20.018], [8.32, 6.502, 18.91], [6.11, 3.955, 17.67], [3.088, 0.477, 20.747], [6.442, 5.689, 20.752], [-0.004, 7.284, 18.939], [6.527, 0.909, 22.896], [0.178, 2.356, 15.765], [10.14, 6.131, 20.748], [10.027, 10.038, 24.362], [1.279, 8.745, 23.993], [4.777, 9.997, 22.412], [1.279, 2.027, 22.606], [8.455, 4.904, 20.249], [1.104, 10.064, 20.224], [4.779, 4.748, 22.411], [6.528, 2.345, 24.422], [6.528, 10.036, 24.368], [4.778, 8.743, 23.995], [4.162, 0.413, 15.846], [8.277, 2.026, 22.605], [3.027, 0.909, 22.897], [3.073, 8.111, 13.696], [1.277, 7.275, 22.604], [4.487, 4.576, 20.328], [10.027, 6.16, 22.897], [4.779, 3.494, 23.995], [2.991, 5.819, 20.795], [9.765, 2.083, 18.147], [5.054, 3.006, 19.201], [6.15, 6.46, 14.139], [9.7, 6.034, 13.896], [8.757, 1.216, 14.316], [8.154, 10.691, 18.34], [1.042, 5.542, 18.538], [3.158, 2.64, 17.054], [6.664, 10.305, 16.146], [3.294, 8.85, 17.147], [10.17, 8.099, 14.68], [8.05, 8.059, 15.23], [5.662, 2.579, 16.288], [4.041, 0.654, 10.792], [0.88, 10.326, 12.154], [1.379, 4.919, 15.938]]}, "run_times": ["melt and quench of 2 cells with the learned potential PET-MAD, 64 runs (161 atoms): 2,278 to 5,481 s each on 4 vCPUs (AMD EPYC, Intel Xeon).", "r²SCAN relaxation in VASP, 127 runs (161 atoms): 1,347 to 9,140 s each on 16 vCPUs (AMD EPYC, Intel Xeon).", "HSE06 single point in VASP, 4 runs (161 atoms): 1,898 to 2,344 s each on 16 vCPUs (AMD EPYC)."]}